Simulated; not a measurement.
{"formula": "C7H9N", "space_group": "P4_3", "property": "electric field gradients and quadrupole couplings", "method": {"name": "r²SCAN+rVV10", "program": "dft", "known_error": "In our tests on 74 crystals, 83 quadrupole couplings of various elements lay typically 10% from the measured ones, and within 25% four times in five, though small ones can be far off."}, "notes": ["The gradients are for atoms at rest. Vzz is the tensor's principal value of largest size. A coupling is the size of eQVzz/h, for the isotope's tabulated quadrupole moment Q (Stone, IAEA, INDC(NDS)-0833, 2021). A site's number counts its element's sites in the structure's order.", "Our tests had no ²H, and no ¹⁴N in a molecule. Where water or a CH₃, NH₃ or NH₄ group turns, a measured coupling is an average, and can be far smaller.", "The remaining notes are on the crystal's structure and ground state.", "In a crystal of molecules, the gap in r²SCAN+rVV10 was typically 35 to 45% narrower than by G₀W₀ in our tests."], "values": {"sites": {"C1": {"Vzz_1e21_V_per_m2": 1.9, "asymmetry": 0.54}, "C2": {"Vzz_1e21_V_per_m2": 3.09, "asymmetry": 0.23}, "C3": {"Vzz_1e21_V_per_m2": 2.79, "asymmetry": 0.14}, "C4": {"Vzz_1e21_V_per_m2": 2.96, "asymmetry": 0.16}, "C5": {"Vzz_1e21_V_per_m2": 2.83, "asymmetry": 0.09}, "C6": {"Vzz_1e21_V_per_m2": 2.92, "asymmetry": 0.09}, "C7": {"Vzz_1e21_V_per_m2": 3.01, "asymmetry": 0.15}, "H1": {"Vzz_1e21_V_per_m2": 3.01, "asymmetry": 0.17, "isotope": "2H", "quadrupole_coupling_size_MHz": 0.208, "highest_NQR_line_MHz": 0.165}, "H2": {"Vzz_1e21_V_per_m2": 2.85, "asymmetry": 0.07, "isotope": "2H", "quadrupole_coupling_size_MHz": 0.197, "highest_NQR_line_MHz": 0.151}, "H3": {"Vzz_1e21_V_per_m2": 2.66, "asymmetry": 0.04, "isotope": "2H", "quadrupole_coupling_size_MHz": 0.183, "highest_NQR_line_MHz": 0.139}, "H4": {"Vzz_1e21_V_per_m2": 2.65, "asymmetry": 0.06, "isotope": "2H", "quadrupole_coupling_size_MHz": 0.183, "highest_NQR_line_MHz": 0.14}, "H5": {"Vzz_1e21_V_per_m2": 3.66, "asymmetry": 0.14, "isotope": "2H", "quadrupole_coupling_size_MHz": 0.253, "highest_NQR_line_MHz": 0.199}, "H6": {"Vzz_1e21_V_per_m2": 2.88, "asymmetry": 0.05, "isotope": "2H", "quadrupole_coupling_size_MHz": 0.199, "highest_NQR_line_MHz": 0.151}, "H7": {"Vzz_1e21_V_per_m2": 2.81, "asymmetry": 0.06, "isotope": "2H", "quadrupole_coupling_size_MHz": 0.194, "highest_NQR_line_MHz": 0.149}, "H8": {"Vzz_1e21_V_per_m2": 2.85, "asymmetry": 0.06, "isotope": "2H", "quadrupole_coupling_size_MHz": 0.197, "highest_NQR_line_MHz": 0.151}, "H9": {"Vzz_1e21_V_per_m2": 2.88, "asymmetry": 0.05, "isotope": "2H", "quadrupole_coupling_size_MHz": 0.199, "highest_NQR_line_MHz": 0.152}, "N": {"Vzz_1e21_V_per_m2": -9.07, "asymmetry": 0.37, "Vzz_axis": "at 71° to the line to its nearest atom, an H", "isotope": "14N", "quadrupole_coupling_size_MHz": 4.48, "highest_NQR_line_MHz": 3.77}}}, "structure": {"cell": {"a": 10.331, "c": 5.338}, "sites": [["C", "4a", 0.0035, 0.2241, 0.0085], ["C", "4a", 0.0984, 0.3356, 0], ["C", "4a", 0.0964, 0.4207, 0.7973], ["C", "4a", 0.1828, 0.5237, 0.7839], ["C", "4a", 0.189, 0.356, 0.1899], ["C", "4a", 0.2715, 0.5447, 0.9759], ["C", "4a", 0.2744, 0.4599, 0.1785], ["H", "4a", 0.0325, 0.146, 0.3604], ["H", "4a", 0.0255, 0.4076, 0.6492], ["H", "4a", 0.0471, 0.1399, 0.9157], ["H", "4a", 0.0804, 0.7498, 0.393], ["H", "4a", 0.0793, 0.7408, 0.8494], ["H", "4a", 0.1809, 0.5871, 0.6221], ["H", "4a", 0.1908, 0.2915, 0.3505], ["H", "4a", 0.3377, 0.6262, 0.969], ["H", "4a", 0.3434, 0.4755, 0.3287], ["N", "4a", 0.0419, 0.8174, 0.7548]], "relaxed_in": "r²SCAN+rVV10", "starting_structure": "a measured one from the Crystallography Open Database"}, "ground_state": {"method": "r²SCAN+rVV10", "program": "dft", "energy_above_hull_meV_per_atom": 129, "magnetic_order": "none"}, "notes_on_the_results": {"notes": ["By Löwdin's projections, N's p orbital along the axis of Vzz holds 1.75 electrons, and the two across it 1.25 each on average. These counts move charge from anions to cations, so they compare only between sites with like neighbours, and to about 0.03 electron. In our tests such counts followed large changes of a gradient, but not always those of about 10%.", "The remaining notes are on the crystal's structure and ground state.", "Its volume ends 8% smaller than in the measured structure from which it began. The calculation leaves out thermal and zero-point expansion."]}, "run_times": {"this_property": ["r²SCAN+rVV10 single point with electric field gradients (68 atoms, 72 k-points): 27 s on 16 vCPUs (Intel Xeon).", "r²SCAN+rVV10 single point (68 atoms, 72 k-points): 43 s on 16 vCPUs (Intel Xeon).", "Together these used 19 vCPU-minutes."]}}